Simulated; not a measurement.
{"property": "adsorption energy beyond DFT", "adsorbate": "AlCl3", "adsorbate_name": "aluminium trichloride", "adsorbate_formula": "AlCl3", "surface": "bare C54-TiSi₂(001)", "series": ["Adsorption of the methylaluminium chlorides on bare C54-TiSi₂(001), changing the number of Cl", "Adsorption of compounds of Al on bare C54-TiSi₂(001), changing the ligands", "Adsorption of the compounds MCl3 on bare C54-TiSi₂(001), changing the central atom M", "Adsorption of AlCl3 on bare silicides and aluminides, changing the compound"], "definition": "The energy of the slab with one adsorbate, less those of the relaxed clean slab and the free adsorbate, so that a negative one means binding. It has no zero-point, thermal or spin–orbit term.", "slab": "The slab was cut from the bulk crystal, with 4 atomic layers. The lowest 2 are held at the bulk's places. Its cell has 32 Ti and 64 Si, and one adsorbate on one side, which is 0.64 per nm².", "structures": "A value beyond DFT is from single points on r²SCAN+rVV10's lattice and structures, and not at its own minimum. The structure with the adsorbate is the lowest found in which it stays whole, from poses that learned potentials proposed. 3 of its Cl are each bonded to 1 Ti of the surface; its Al is bonded to 2 Si and 2 Ti of the surface. Within the slab 2 Si–Si and 2 Si–Ti bonds opened and 1 Si–Ti and 1 Si–Si bonds formed.", "methods": {"RPA": "Exact exchange and the RPA's correlation on PBEsol's orbitals, with PAW, cutoffs of 570 eV for the orbitals and 200 eV for the response, and the DFT code's own corrections for that cutoff and for the mesh. It takes the whole slab, without spin, in a cell 22 Å high, with a shifted 2×2 mesh, and the free adsorbate in a box. The slab has Fermi–Dirac smearing of 0.1 eV.", "the functionals": "Plane-wave PAW DFT, with a dipole correction and Gaussian smearing of 0.2 eV, extrapolated to none. r²SCAN+rVV10 relaxed the slabs at a cutoff of 570 eV with a shifted 2×2 mesh, and their energies are single points with a Γ-centred 3×3 mesh. rev-vdW-DF2, vdW-DF2 and optB88-vdW each relaxed the lowest structure and its references again, with no search of its own (so a looser form may be lower in it) and with the slab scaled to its own lattice, at 510 eV (570 for vdW-DF2 and optB88-vdW). The free adsorbate is in a box, at Γ with 0.01 eV of smearing. The DFT code's cutoffs are the middle of a smooth edge, and its single points have its search for lower electronic states. The slab's runs have no spin."}, "known_errors": {"beyond DFT": "This sort of face and adsorbate is unchecked against measurements. In tests of convergence alone, a finer mesh or a higher response cutoff moved the RPA by 0.01 eV (1%) on average.", "the functionals": "This sort of face wasn't checked against measurements. On others r²SCAN+rVV10 mostly bound small adsorbates too strongly, with mean errors of 23% for atoms, radicals and CO on bare metals, 31% for other molecules there and 41% on bare conducting compounds. Against the RPA on its own structures, on Cu, Ru, Mo and TiN, r²SCAN+rVV10 bound molecules more strongly by 0.42 eV on average (44%, in 38 cases), and atoms and radicals by 0.45 eV (12%, in 17). rev-vdW-DF2 did so by 21% and 13%. In 70 random cases, two searches that were at least as thorough as this one differed by over 0.05 eV in five (by up to 1.2 eV, or about 50%), and in a sixth only one of them found a minimum with the molecule whole. So a lower structure is missed in a few per cent or more. In 25 cases, 1.3 to 2 times the area moved the energy by 0.02 eV on average (1%), and 0.19 at most. On ten metallic faces two more held layers moved CO's and O's energies by 0.06 eV on average (2%), and by 0.13 at most."}, "notes": ["This four-layer slab takes a slight (2×1) distortion, which is calculated and not a measured one.", "The energies count from a single molecule, but its vapour can be largely dimers or larger clusters, from which it would bind less strongly.", "The energies here count from a higher, metastable form.", "In r²SCAN+rVV10 the search also met a lower product of a reaction, so the whole adsorbate is at best metastable."], "adsorption_energy_eV": {"RPA": -2.45, "r²SCAN+rVV10": -3.02, "rev-vdW-DF2": -2.84, "optB88-vdW": -2.94}, "agreement": "All the methods agree on the sign.", "structure": {"about": "In Å, from the slab's nearest atom, with z along the outward normal.", "cell_ang": [[12.547, 0.0, 0.0], [-1.763, 12.492, 0.0], [0.0, 0.0, 27.0]], "adsorbate": ["Al 2.48 -0.71 1.28", "Cl 0.57 -0.07 2.41", "Cl 3.07 -2.57 2.48", "Cl 3.83 0.90 2.30"], "nearest_atoms_of_the_slab": ["Ti 0.00 0.00 0.00", "Ti 4.66 1.69 0.05", "Si 4.34 -0.81 -0.47", "Ti 3.73 -3.20 0.08", "Si 1.00 -2.39 -0.20", "Si 1.80 2.10 -0.19", "Si 6.08 -1.85 0.74", "Ti 2.48 0.74 -2.18", "Si 3.23 -1.89 -2.26", "Si -0.73 2.60 -0.13", "Si 5.25 0.36 -2.28"]}, "run_times": ["the RPA on PBEsol's orbitals, in the DFT code, 2 runs (96 to 100 atoms): 405 s each on one H200.", "the RPA on PBEsol's orbitals, for the free adsorbate, in the DFT code (4 atoms): 21 s on one H100."]}